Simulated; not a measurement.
{"formula": "YCo3P2", "space_group": "C2/m", "property": "relaxed structure and formation energy", "method": {"name": "r²SCAN", "program": "dft", "known_error": "On magnetic metals in our tests, it missed measured formation enthalpies by 0.08 eV per atom and volumes by 2% on average. Its competing phases and elements may have used any of our builds. Put on one zero, their energies agreed within 0.13 meV per atom in nine of ten, but about one magnetic run in fifty ended in another state."}, "notes": ["A learned potential took the relaxation's first steps, and DFT finished it. No distortion of lower symmetry was looked for, except any that an order of spins or orbitals brings, so the crystal may be unstable against one.", "The hull is built from a list of measured and predicted phases of these elements, in the same method. Most of those were relaxed by a learned potential and then loosely by DFT, which in a few left the potential's cell as it was.", "In our tests the cohesive energies of 22 transition metals missed by 0.4 eV per atom on average, and a compound carries its elements' errors in proportion.", "The states at the Fermi level are averaged over about 0.1 eV.", "A label such as Y1 counts that element's sites, in the structure's order.", "The formation energy is relative to hcp Y (ferromagnetic in r²SCAN, unlike the real metal; the moments lower that metal by about 40 meV per Y atom), ferromagnetic fcc Co (lower in r²SCAN than its usual form) and black P (measured enthalpies usually start from red P or else from white P, which lies higher).", "r²SCAN puts the magnetic metals Cr, Fe and Co too low in energy beside many of their compounds, so one that has been made can seem unstable, most of all where that element is among its competing phases. In our tests, the formation energies of CoSb, Co₂P, Zr₂Co, HfCo₂, FeGe, FeSi and Cr₃Si lay about 0.1 to 0.2 eV per atom above measured ones, but those of Pt's alloys with Cr or Fe (CrPt₃, FePt, FePt₃ and Fe₃Pt) lay about as far below."], "caution": "Some of these results are doubtful; see the notes after them.", "structure": {"cell": {"a": 14.753, "b": 3.633, "c": 9.035, "beta": 106.8}, "sites": [["Y", "2a", 0, 0, 0], ["Y", "4i", 0.1551, 0, 0.6977], ["Co", "2d", 0, 0.5, 0.5], ["Co", "4i", 0.0476, 0, 0.3366], ["Co", "4i", 0.2179, 0, 0.3949], ["Co", "4i", 0.3222, 0, 0.034], ["Co", "4i", 0.373, 0, 0.7883], ["P", "4i", 0.1988, 0, 0.1324], ["P", "4i", 0.3596, 0, 0.5462], ["P", "4i", 0.4679, 0, 0.2245]], "relaxed_in": "r²SCAN", "before_relaxation": {"source": "a calculated one from the Alexandria database", "space_group": "C2/m", "cell": {"a": 14.874, "b": 3.655, "c": 9.1, "beta": 107.01}, "sites": [["Y", "2a", 0, 0, 0], ["Y", "4i", 0.1553, 0, 0.6985], ["Co", "2d", 0, 0.5, 0.5], ["Co", "4i", 0.0468, 0, 0.3363], ["Co", "4i", 0.2177, 0, 0.3946], ["Co", "4i", 0.3223, 0, 0.0334], ["Co", "4i", 0.3731, 0, 0.7884], ["P", "4i", 0.1982, 0, 0.1316], ["P", "4i", 0.3599, 0, 0.5457], ["P", "4i", 0.4669, 0, 0.2233]]}}, "values": {"formation_energy_eV_per_atom": -0.847, "energy_above_hull_meV_per_atom": 44, "cohesive_energy_eV_per_atom": 5.03, "band_gap_eV": 0.0, "states_at_fermi_level_per_eV_per_atom": 0.37, "unenhanced_sommerfeld_coefficient_mJ_per_K2_per_mol_of_atoms": 0.87, "density_g_per_cm3": 7.04, "volume_Å3_per_atom": 12.88, "magnetic_order": "ferrimagnetic", "kind_of_order_is_decided_in_this_method": false, "net_moment_μB_per_formula_unit": 0.0, "dimensions_of_bonding": 3, "is_polar": false, "nearest_neighbours_Å": {"Co–P": 2.14, "Y–P": 2.8}, "neighbours": {"Y1": "6 P (2 at 2.83 and 4 at 2.86 Å), 10 Co (4 at 2.90, 2 at 2.92 and 4 at 3.28 Å) and 2 Y at 3.63 Å [YP₆ octahedron, angles 79 to 101°]", "Y2": "6 P (2 at 2.80, 2 at 2.82 and 2 at 2.90 Å), 11 Co at 2.90 to 3.31 Å and 2 Y at 3.63 Å [YP₆ trigonal prism; 1 more P at 3.66 Å]", "Co1": "4 P (2 at 2.23 and 2 at 2.40 Å), 4 Co at 2.56 Å and 4 Y at 3.06 Å", "Co2 and Co5": "4 P at 2.14 to 2.38 Å, 5 Co at 2.41 to 2.59 Å and 3 Y at 2.90 to 3.19 Å", "Co3": "4 P (1 at 2.14, 2 at 2.29 and 1 at 2.31 Å), 5 Co (1 at 2.41, 2 at 2.56 and 2 at 2.60 Å) and 3 Y (2 at 2.90 and 1 at 3.13 Å) [CoP₄ tetrahedron, angles 105 to 118°]", "Co4": "4 P (1 at 2.25, 2 at 2.32 and 1 at 2.33 Å), 3 Co (1 at 2.54 and 2 at 2.73 Å) and 5 Y (2 at 2.97, 2 at 3.28 and 1 at 3.31 Å) [CoP₄ tetrahedron, angles 103 to 114°]", "P1": "6 Co (1 at 2.25, 1 at 2.31 and 4 at 2.32 Å) and 3 Y (1 at 2.83 and 2 at 2.90 Å)", "P2": "7 Co at 2.14 to 2.34 Å and 2 Y at 2.82 Å", "P3": "5 Co at 2.24 to 2.40 Å and 4 Y (2 at 2.80 and 2 at 2.86 Å)"}, "lowest_mixture_of_other_formulas": [{"formula": "YCo5P3", "space_group": "Pnma", "share_of_atoms": 0.75, "formation_energy_eV_per_atom": -0.772, "structure_is_from": "the Materials Project"}, {"formula": "YP", "space_group": "Fm-3m", "share_of_atoms": 0.167, "formation_energy_eV_per_atom": -1.872, "structure_is_from": "the Materials Project"}, {"formula": "Co", "share_of_atoms": 0.083}], "energy_above_that_mixture_meV_per_atom": 44}, "notes_on_the_results": {"notes": ["Another order lies about as low in the rougher runs, and the net moment is small, so the kind of order isn't decided.", "Through its 6 P, Y1 shares edges with 4 Y and 10 Co, and corners with 8 Y (Y–P–Y 138 to 147°) and 12 Co. Through its 6 P, Y2 shares faces with 2 Y, edges with 1 Y and 11 Co, and corners with 4 Y (Y–P–Y 138 to 147°) and 14 Co. Through its 4 P, each Co shares edges with 3 to 5 Y and 3 to 7 Co, and corners with 3 to 6 Y and 6 to 13 Co (Co–P–Co 103 to 146°).", "Another structure of this formula, one from the Materials Project in space group Pmmn, lies 36 meV per atom below the crystal. That structure has a formation energy of −0.883 eV per atom and 12.9 Å³ per atom, and is listed with 36 atoms in its primitive cell. On its own mesh of k-points, that structure's gap is zero in r²SCAN (a full calculation may find another magnetic order, and a gap that differs by about 1 eV). The Materials Project or the COD lists a sample in that space group.", "DFT often gives a metal weak moments that the real one lacks, so this one's may not be real."]}, "run_times": {"relaxation_and_ground_state": ["The learned potential PET-OMat, first guess at the structure, which DFT may not use (18 atoms): 6 s on 4 vCPUs (AMD EPYC).", "r²SCAN single point, with its SCF unconverged (18 atoms, 60 k-points, spin-polarised): 5.8 min on 4 vCPUs (Intel Xeon).", "r²SCAN single point, 4 runs (spin-polarised): from 4.5 min (18 atoms, 60 k-points) to 20 min (36 atoms, 72 k-points, light settings) on 16 vCPUs (Intel Xeon), summing to 47 min.", "r²SCAN relaxation, 2 runs (18 atoms, 180 k-points, 5 steps): 20 s and 27 s (spin-polarised) on 16 vCPUs.", "r²SCAN single point, 47 runs: from 12 s (18 atoms, 144 k-points, light settings) to 26 min (36 atoms, 240 k-points, spin-polarised) on 16 vCPUs, summing to 93 min.", "r²SCAN single point with band energies (18 atoms, 480 k-points, bands at 282 k-points, spin-polarised): 97 s on 16 vCPUs (Intel Xeon).", "Together these used 38 vCPU-hours."]}}